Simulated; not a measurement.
{"material": "amorphous Ge₃₀As₂₈Si₁₂Se₃₀", "nominal_atomic_percent": {"As": 28.0, "Ge": 30.0, "Se": 30.0, "Si": 12.0}, "how_its_cells_were_made": "A learned potential (a NEP) cooled 6 melts of about 100 atoms (starting temperature 1200 K) at 0.7 K/ps, under 0.3 GPa, and another, PET-MAD, annealed them. VASP, in r²SCAN+rVV10 without spin, then relaxed each glass's atoms and volume at 0 K. The melts were cooled under a load, which was chosen to bring six trial glasses near their measured densities. So fast a quench leaves more disorder than a real glass has, and the composition may really crystallise or unmix.", "cell": "Number 6 of 6. One cell's values scatter about the glass's.", "atoms_in_the_cell": {"As": 28, "Ge": 30, "Se": 30, "Si": 12}, "structure": {"method": "A learned potential's quench, last relaxed in r²SCAN+rVV10 by our DFT code.", "cubic_cell_side_angstrom": 13.672, "positions_angstrom": {"As": [[0.5, 1.12, 8.07], [3.36, 13.08, 10.6], [11.85, 6.13, 8.78], [9.0, 10.57, 0.0], [10.62, 13.56, 9.46], [1.13, 1.94, 13.41], [4.04, 0.45, 1.07], [6.46, 0.09, 3.9], [6.21, 5.74, 7.17], [3.78, 1.23, 8.22], [8.87, 0.31, 4.24], [6.0, 0.38, 7.59], [7.91, 8.86, 8.9], [12.44, 10.41, 12.43], [12.9, 9.11, 6.21], [7.96, 10.23, 2.19], [11.62, 11.49, 2.73], [11.27, 12.62, 7.28], [0.95, 3.49, 7.79], [9.1, 4.11, 3.65], [3.23, 3.25, 6.79], [5.43, 11.74, 6.59], [3.18, 1.71, 4.88], [4.57, 7.33, 3.84], [6.41, 0.38, 1.39], [2.94, 3.58, 3.3], [10.24, 9.75, 9.08], [11.89, 1.89, 3.07]], "Ge": [[3.03, 9.42, 1.67], [0.7, 4.19, 12.09], [12.95, 5.75, 4.2], [5.75, 12.66, 9.76], [0.79, 4.7, 2.6], [3.53, 12.34, 12.97], [3.17, 2.79, 0.9], [5.67, 1.9, 5.33], [5.73, 10.33, 8.73], [2.48, 12.74, 2.69], [2.14, 7.42, 11.41], [6.08, 11.63, 1.55], [9.08, 8.36, 12.64], [9.32, 1.88, 2.28], [6.54, 5.6, 11.79], [11.38, 3.82, 4.52], [9.07, 6.42, 2.79], [11.31, 9.66, 4.39], [2.89, 4.92, 13.25], [13.36, 11.24, 7.35], [5.66, 8.13, 6.03], [5.93, 4.68, 9.43], [4.13, 3.06, 9.79], [11.64, 12.54, 11.53], [6.8, 7.01, 1.62], [2.36, 7.8, 4.8], [11.03, 8.78, 11.19], [11.32, 7.45, 3.21], [13.33, 2.94, 1.34], [6.7, 4.22, 5.17]], "Se": [[5.29, 10.73, 13.19], [1.62, 12.05, 6.14], [0.95, 6.14, 5.89], [3.34, 8.66, 6.95], [1.86, 6.34, 1.28], [7.15, 8.15, 11.17], [11.38, 3.98, 0.43], [7.49, 13.3, 11.36], [9.22, 10.44, 5.3], [0.45, 10.29, 9.4], [9.71, 7.1, 6.15], [13.28, 0.57, 4.52], [1.65, 11.43, 0.64], [4.43, 6.69, 12.65], [12.15, 8.07, 1.05], [11.88, 3.04, 10.74], [2.48, 6.17, 9.33], [4.35, 11.09, 3.19], [3.62, 9.32, 10.72], [8.93, 6.31, 0.23], [5.14, 2.45, 11.9], [0.13, 13.45, 11.28], [9.55, 5.53, 9.44], [12.56, 6.98, 10.88], [7.52, 2.77, 9.03], [8.47, 3.06, 12.61], [1.2, 9.3, 3.43], [6.09, 4.64, 1.68], [10.91, 2.76, 6.62], [10.71, 0.22, 13.36]], "Si": [[2.62, 11.01, 9.58], [11.23, 8.14, 7.61], [8.3, 6.65, 7.89], [9.33, 11.79, 3.43], [12.36, 0.98, 6.58], [4.97, 5.0, 3.68], [10.66, 2.39, 12.6], [1.93, 4.02, 9.95], [3.31, 11.02, 7.3], [12.65, 1.07, 9.83], [11.21, 10.14, 0.79], [7.22, 1.86, 11.09]]}}, "density": {"method": "The volume that VASP's r²SCAN+rVV10 gave after the learned potential's quench.", "known_error": "It was about 4% under the measured density in 32 chalcogenide glasses and films.", "g_per_cm3": 4.54}, "thermal_conductivity": {"method": "Calculated by the harmonic theory of Allen and Feldman, in r²SCAN+rVV10 without spin, by our plane-wave PAW DFT code. That relaxed the cell's atoms again at its volume, to 0.003 eV/Å, and found its force constants by perturbation theory, at 300 eV and Γ. They were interpolated to 4×4×4 wavevectors. The long-ranged forces of the Born charges are left out in this cell, where the filled and empty levels at that k-point, which may be a defect's, lie within 0.5 eV, and the levels there are smeared by 0.05 eV. A mode's diffusivity sums its couplings to the others by the heat flux, and we gave that sum's delta function a Gaussian's standard deviation of 0.49 meV, which is four spacings of the lower half of the modes. The modes have Bose–Einstein statistics, and the structure is frozen at every temperature. Anharmonicity, the long free paths of sound waves, any electrons' heat and a film's interfaces are left out.", "known_error": "It usually reads low, and it failed its check on changes. For about 35 chalcogenide glasses and films at room temperature, it gave a median of about 0.75 of the measured value, and 0.6 to 1.15 for eight in ten. Most bulk selenides read about 0.7, as did Ge₂Sb₂Te₅, the best-measured film, while one laboratory's films and two Te-rich glasses mostly read high. It followed the changes among bulk Ge–Ga–Se glasses, but among like tellurides it did worse than assuming none. Other temperatures are unchecked, and many such glasses soften or crystallise below 600 K.", "at_300_k_w_per_m_k": 0.197, "along_x_y_and_z_at_300_k_w_per_m_k": [0.177, 0.199, 0.214], "by_temperature_w_per_m_k": {"100 K": 0.174, "150 K": 0.187, "200 K": 0.192, "250 K": 0.195, "300 K": 0.197, "400 K": 0.198, "500 K": 0.199, "600 K": 0.199}}, "run_times": ["r²SCAN+rVV10 relaxation, perturbation theory and Allen–Feldman sums in our DFT code (100 atoms): 704 s on 16 vCPUs (AMD EPYC)."]}